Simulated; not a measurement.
{"formula": "K3AsO3S", "space_group": "R3c", "property": "effective masses", "method": {"name": "r²SCAN without spin–orbit coupling or phonons, as the bare bands' conductivity masses, averaged over each edge's carriers at 300 K", "program": "The DFT code and BoltzTraP2 26.3.1", "known_error": "We have no test on bands as narrow as its holes', whose masses depend strongly on the functional, and whose real carriers often hop as small polarons, while in our tests the electrons' masses of 12 semiconductors were 8% off HSE06's."}, "notes": ["A carrier's mass is the harmonic mean over directions.", "The distance to the next band is the least at one k-point, among the states within 0.1 eV of the edge.", "The remaining notes are on the crystal's structure and ground state.", "The gap in r²SCAN is typically 20 to 30% too narrow, by our tests."], "values": {"electron_mass_mₑ": 0.49, "electron_masses_by_direction_mₑ": {"in the ab plane": 0.55, "along c": 0.4}, "electron_density_of_states_mass_mₑ": 0.48, "effective_density_of_conduction_states_at_300_K_per_cm3": 8.4e+18, "conduction_bottom_at": "Γ", "distance_to_the_next_conduction_band_eV": 0.84, "hole_mass_mₑ": 23, "hole_masses_by_direction_mₑ": {"in the ab plane": 38, "along c": 13}, "hole_density_of_states_mass_mₑ": 23, "effective_density_of_valence_states_at_300_K_per_cm3": 2.8e+21, "valence_top_at": "Γ", "distance_to_the_next_valence_band_eV": 0.0}, "structure": {"cell": {"a": 9.488, "c": 13.229}, "sites": [["K", "18b", 0.0039, 0.313, 0], ["As", "6a", 0, 0, 0.2838], ["O", "18b", 0.0095, 0.1736, 0.8248], ["S", "6a", 0, 0, 0.1172]], "relaxed_in": "r²SCAN", "starting_structure": "a calculated one, made by putting other elements into a structure from the Materials Project or the Crystallography Open Database and relaxing it with the learned potential PET-OMat"}, "ground_state": {"method": "r²SCAN", "program": "dft", "energy_above_hull_meV_per_atom": 0, "magnetic_order": "none"}, "notes_on_the_results": {"notes": ["Two bands meet at the valence top, to within 5 meV."]}, "run_times": {"this_property": ["r²SCAN single point with band energies, 2 runs (16 atoms, 32 k-points): 11 s (bands at 26 k-points) and 12 s (bands at 3 k-points) on 4 vCPUs.", "r²SCAN single point with band energies, 4 runs (16 atoms, 32 k-points): from 9 s (bands at 55 k-points) to 27 s (bands at 320 k-points) on 16 vCPUs, summing to 73 s.", "BoltzTraP2, band interpolation and Boltzmann transport (16 atoms, 6 bands, 150 irreducible k-points): 10 s on 4 vCPUs (AMD EPYC).", "Together these used 22 vCPU-minutes."]}}